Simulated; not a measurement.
{"formula": "Sr2GaNbO6", "space_group": "I4/m", "property": "point defect", "of": {"defect": "Nb on Ga's site"}, "method": {"name": "HSE06 supercell at one k-point, with the atoms held where r²SCAN left them after a search in PBEsol, and corrected for its size", "program": "VASP 6.6.1, with our DFT code for the band gap and the permittivities, and pydefect 0.10.1 for the correction", "known_error": "This sort of defect wasn't checked systematically, but donors' levels deeper than 0.1 eV were 0.3 eV from measured ones on average, and anion vacancies' 0.5 eV."}, "notes": ["Charges from +2 to −4 were calculated, in a supercell of 60 atoms whose images lie 9.6 Å apart. There, at one mean-value k-point, away from Γ, VASP relaxed 27 defect structures with PBEsol, and then, with r²SCAN, the best at each charge that the defect held. A relaxation stops, often at its first step in the second functional, once it is predicted to gain under 4 meV more in the first or 8 meV in the second, and that gain is counted. One that runs out of steps may have up to 50 meV left. The size correction (after Kumagai and Oba) uses a static permittivity of 28 to 31 by axis.", "Where Nb has a partly filled d or f shell, its levels are less sure, since its structures and spins come from semilocal functionals, and a hybrid too can misplace such a shell.", "Each charge's spin was chosen at a k-point that splits degenerate levels, and in PBEsol unless another came close there, so a higher one may be the true one. Only the nearest neighbours are listed, so longer bonds may be left out.", "The remaining notes are on the crystal's structure and ground state.", "In a wide-gap oxide of Ti, V, Nb, Ta, Mo or W, the gap in r²SCAN is typically 0 to 15% below the measured edge of absorption, by our tests."], "caution": "Some of these results are doubtful; see the notes after them.", "structure": {"cell": {"a": 5.562, "c": 7.929}, "sites": [["Sr", "4d", 0, 0.5, 0.25], ["Ga", "2a", 0, 0, 0], ["Nb", "2b", 0, 0, 0.5], ["O", "4e", 0, 0, 0.2501], ["O", "8h", 0.2218, 0.2779, 0]], "relaxed_in": "r²SCAN", "starting_structure": "a calculated one from the Materials Cloud three-dimensional crystals database, as copied in the data set Massive Atomic Diversity"}, "values": {"host_band_gap_eV": 4.96, "stable_charges": null, "transition_levels": [{"charges": "+2/+1", "above_valence_band_eV": 3.81, "below_conduction_band_eV": 1.14}, {"charges": "+1/0", "above_valence_band_eV": 4.09, "below_conduction_band_eV": 0.87}, {"charges": "0/-1", "above_valence_band_eV": 4.26, "below_conduction_band_eV": 0.7}]}, "ground_state": {"method": "r²SCAN", "program": "our DFT code", "energy_above_hull_meV_per_atom": 0, "magnetic_order": "none"}, "notes_on_the_results": {"notes": ["VASP then ran HSE06 on seven of the defect's structures and on the perfect cell, with the atoms held. Those are the states that were stable in r²SCAN or might become so, with any other spin that lay lowest in PBEsol but that neither of the two could hold, and the hybrid hasn't tested any other charge. The valence-band top is the perfect cell's highest level, moved by r²SCAN's step from its k-point to the true top, and the gap of 5.0 eV is HSE06's by our DFT code.", "The study in r²SCAN has these doubts. At a charge of −4, but for the move of the conduction-band bottom to HSE06's, electrons are bound hardly more deeply than in the perfect crystal, if at all, and may lie on the host. So that charge isn't counted. The charge −2 misses being stable by 0.24 eV. But its electron is taken to move with the conduction-band bottom from r²SCAN to HSE06, which adds 0.35 eV, while those at −4 aren't, in much the same structure. So it may be stable, and its energy and levels aren't settled. Whether a charge more negative than −1 is stable isn't known, since that turns on an energy that this method can't give. The hybrid ran only on its structures, so a level beside a charge of −4 isn't settled here either.", "A carrier is widely spread in the hybrid. In so small a cell its exchange with itself and the size correction then make its level too deep, so that isn't settled.", "A charge of −3 isn't counted, since its last carriers are probably the band's own, which only so small a cell holds near the defect.", "As the Fermi level rises through the gap, the defect's charge seems to go from +2 to +1, then 0, then −1, then −3. (+2/+1) lies 3.81 eV above the valence-band top and 1.14 eV below the conduction-band bottom. (+1/0) lies 4.09 eV above the valence-band top and 0.87 eV below the conduction-band bottom. (0/−1) lies 4.26 eV above the valence-band top and 0.70 eV below the conduction-band bottom. (−1/−3) isn't settled, and came out 4.65 eV above the valence-band top and 0.31 eV below the conduction-band bottom. It takes more than one electron at once, but there the charge −2 lies 0.03 eV higher, so near that a negative U isn't shown.", "Counting from the valence-band top, the study from r²SCAN's energies, in the same gap, has (+2/+1) at 3.88 eV; (+1/0) at 3.99 eV; (0/−1) at 4.14 eV; (−1/−4) at 4.69 eV. Not all of that study's levels are settled.", "At a charge of +2, it has 6 O at 1.99 Å, where Ga had 6 O at 1.98 Å. At a charge of +1, with one unpaired electron and 63% of the atoms' spin on one Nb, it has 6 O at 1.99 to 2.02 Å, where Ga had 6 O at 1.98 Å. At a charge of 0, with two unpaired electrons and 51% of the atoms' spin on one Nb, it has 6 O at 2.03 Å, where Ga had 6 O at 1.98 Å. At a charge of −1, with three unpaired electrons and 43% of the atoms' spin on one Nb, it has 6 O at 2.04 Å, where Ga had 6 O at 1.98 Å. At a charge of −3, with one unpaired electron and 68% of the atoms' spin on four Nb, it has 6 O at 2.04 Å, where Ga had 6 O at 1.98 Å.", "At a charge of −3, HSE06 leaves a force of 1.3 eV/Å, net of any in the perfect cell, on an atom, so that state might gain up to some tenths of an eV by relaxing. At a charge of −3 a carrier has a wide orbital, which in so small a cell gains up to 0.18 eV too much by exchange with itself, so it may be bound that much less.", "The charge 0 is stable by only 0.08 eV, which is within this method's error, so it may not be stable at all. In such a compound of Nb, HSE06's gap may be too wide as well as too narrow, and the levels' depths err with it."]}, "run_times": {"this_property": ["Our DFT code, r²SCAN single point (10 atoms, 4×4×4 k-mesh): 7 s on 4 vCPUs (AMD EPYC).", "Our DFT code, HSE06 single point with band energies (10 atoms, 4×4×4 k-mesh, bands at 4 k-points): 27 s on 16 vCPUs (AMD EPYC).", "Our DFT code, r²SCAN single point with band energies (10 atoms, 6×6×6 k-mesh, bands at 4 k-points): 10 s on 4 vCPUs (AMD EPYC).", "Our DFT code, r²SCAN DFPT Γ-point phonons, permittivity and Born charges with their ground state (10 atoms, 4×4×4 k-mesh, further k-points of its own for the field's response): 14 s on 16 vCPUs (AMD EPYC).", "pydefect, finite-size charge corrections, 33 runs: 2 to 3 s each on 4 vCPUs (AMD EPYC), summing to 69 s.", "Its runs, timed or not, include those on the perfect crystal, and the semilocal search for the defect's structures."]}}